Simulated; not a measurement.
{"material": "amorphous SiO₂/largely crystalline HfO₂ with an oxide layer of Lu, at 3.6×10¹⁴ cations/cm²", "family": "thinner and thicker dipole layers between amorphous silica and largely crystalline hafnia", "design": {"dopant": "Lu", "codopant": null, "share": 50, "cations": 4}, "added_cations_1e14_per_cm2": {"Lu": 3.63}, "method": "Learned potentials made this structure. NEP89 quenched the two films, and PET-MAD relaxed them, and then, with every mass set to 25 u, melted the middle of the stack at 5000 K, held it at 3200 K for 4.5 ps, cooled it to 1400 K in 9 ps and then to 100 K, and relaxed it. r²SCAN at 500 eV (PAW, Γ point, dipole correction) then relaxed it for up to 12 steps, towards 0.12 eV/Å. Atoms tagged 0 stayed where the potentials put them, and those tagged 2 moved as one body. The undoped stacks' and crystalline oxides' values were calculated beforehand in the DFT code, with the same PAW files. A threshold shift is the vacuum step of a blank, which is the same stack with a layer of HfO₂, less this stack's. The blank's layer has as many cations as this one. What HSE06 adds to the blank is taken from a blank with eight. No cell was tested for whether bonds still join the silica to the hafnia.", "check_against_measurements": "At this dose the method failed its check. With La, Al and Y, mean shifts from the blank were 0.165 V off, where predicting no shift gives 0.166, though the three came out in the measured order. From the stack with no layer, which wasn't the check's zero, they were 0.05 V off. The measured values were interpolated or scaled from other doses, and the other elements and quantities are unchecked at this one. No measured shift was compared for Lu.", "limits": "There is no silicon channel, gate metal or fixed charge, and the layer was put at the interface by hand. The potentials have no explicit long-range electrostatics. PET-MAD's energies favour large dipoles more than r²SCAN's do, so it probably exaggerates differences between layers. The slab's free faces can set its gap. The melt's height is fixed by an assumed volume for each oxide, which the added thickness mostly repeats.", "note": "This is one small glass. Its step scatters from glass to glass by 0.6 to 1.2 V, depending on the layer, so only the mean of many is a prediction. A state's shares are as the DFT code divides it among the atoms, and another division would give other shares.", "zero_of_the_shifts": "The blank only adds HfO₂ to HfO₂, which should shift nothing, yet its vacuum step lies 0.21 ± 0.05 V from that of the stack with no layer, for an unknown cause. So the zero of these shifts is unsure by about that much, and those from the blank were mostly more negative than the measured ones. This layer's mean shift is negative from the blank and positive from the stack with no layer, so the calculation doesn't show which way it moves a threshold.", "threshold_shift_of_all_cells_V": {"mean": -0.047, "standard_error": 0.087, "cells": 128, "mean_from_the_stack_with_no_layer": 0.166}, "r2SCAN": {"vacuum_step_hafnia_less_silica_eV": -1.195, "slab_gap_eV": 4.321, "highest_filled_state_shares": {"O": 0.88, "Si": 0.02, "Hf": 0.0, "Lu": 0.1}, "lowest_empty_state_shares": {"O": 0.41, "Si": 0.0, "Hf": 0.58, "Lu": 0.01}, "threshold_shift_V": 0.434, "largest_force_left_eV_per_angstrom": 0.711, "dopants": {"Lu": {"effective_coordination_number": 5.31, "oxygen_bond_angstrom": 2.197, "share_of_its_oxygens_on_Si": 0.63, "share_of_its_oxygens_on_Hf": 0.53}}, "Si_O_Si_bridges": 42, "oxygens_on_one_Si": 12, "O_O_bonds": 0}, "structure_from_the_learned_potentials": {"cell_angstrom": [10.5, 10.5, 28.0], "elements": "O Si O O O Si Si Si Si O O Si O O Si O O Si O O O Si O O O O O Si Si Si O O O O O Si O Si O Si O O O Si Si O O O Si Si O O Si O Si O O O O O O Si O O Si O O O O O O Si Hf O O Hf O Hf O Hf O O Hf O Hf O O O O O Hf Hf Hf O O Hf O O O Hf O Hf O Hf O O O O Hf Hf Hf Hf O Hf O O O Hf O O O O O Hf O Hf O O O O Hf O O O O Hf O O O O O Hf O O O Lu Lu O O O O Lu O Lu", "tags": "0001011010000111101011011110001101000101110000011001111010000110010101112222112111222211111122212211222211112211122221122121221111122111212222111111111111", "positions_angstrom": [[9.705, 2.914, 5.478], [5.353, 4.503, 6.889], [2.316, 9.972, 6.003], [6.1, 3.589, 10.763], [0.91, 6.389, 7.819], [10.356, 6.844, 11.046], [6.243, 9.257, 11.077], [0.956, 6.766, 6.22], [9.562, 6.773, 13.958], [6.154, 0.969, 8.085], [7.594, 1.298, 5.916], [10.492, 2.656, 8.629], [0.578, 3.699, 7.533], [7.294, 10.289, 14.425], [4.847, 2.601, 11.122], [1.225, 7.177, 10.207], [1.77, 10.236, 10.71], [9.18, 1.547, 6.255], [5.3, 10.381, 10.465], [6.654, 5.392, 6.51], [3.635, 3.485, 11.793], [1.525, 10.008, 12.355], [1.204, 1.643, 9.007], [8.943, 1.071, 12.647], [0.621, 8.832, 16.766], [1.627, 0.842, 13.272], [9.865, 5.377, 10.625], [7.882, 5.614, 7.515], [3.874, 9.891, 6.54], [2.011, 6.292, 9.005], [1.143, 3.985, 11.928], [6.659, 6.114, 10.339], [5.508, 2.968, 6.372], [2.496, 8.9, 12.947], [10.183, 0.298, 5.905], [0.75, 9.684, 6.468], [4.953, 0.424, 5.837], [7.648, 7.288, 9.742], [9.308, 1.839, 7.853], [2.533, 4.662, 11.447], [9.742, 0.132, 10.133], [3.094, 5.892, 12.277], [0.666, 5.363, 5.396], [6.073, 1.426, 6.519], [3.725, 6.947, 6.702], [9.153, 5.271, 6.671], [5.13, 4.514, 8.51], [2.409, 4.937, 9.82], [10.096, 3.965, 11.385], [10.303, 4.247, 6.212], [4.221, 5.457, 6.245], [9.895, 3.02, 10.079], [0.786, 0.126, 9.478], [7.713, 9.628, 11.77], [6.342, 4.679, 9.624], [3.804, 10.355, 8.104], [9.159, 3.718, 12.642], [2.442, 7.147, 5.766], [4.506, 8.368, 6.465], [0.769, 9.697, 8.102], [0.193, 8.203, 6.003], [8.398, 0.986, 14.166], [5.546, 8.389, 12.223], [7.91, 7.113, 8.166], [4.909, 0.551, 9.054], [0.076, 6.821, 12.668], [7.689, 4.542, 8.736], [4.326, 1.927, 9.749], [3.37, 6.848, 8.298], [10.43, 9.495, 12.328], [9.014, 7.669, 10.556], [9.224, 10.321, 11.638], [0.871, 6.609, 22.165], [0.862, 2.606, 20.597], [0.87, 5.132, 20.781], [4.369, 1.355, 22.177], [9.385, 1.454, 18.24], [2.556, 4.691, 16.551], [2.62, 5.458, 22.597], [0.748, 2.45, 18.395], [6.691, 8.559, 9.713], [7.519, 2.2, 14.732], [6.118, 4.018, 21.071], [6.121, 0.206, 22.604], [0.867, 1.351, 22.177], [7.867, 10.385, 20.783], [3.824, 0.978, 18.276], [4.755, 1.57, 15.327], [2.517, 8.861, 18.9], [9.208, 8.176, 14.615], [5.425, 5.921, 15.986], [4.563, 2.775, 18.433], [7.869, 6.607, 22.168], [4.365, 7.855, 20.59], [0.869, 10.387, 20.776], [9.843, 5.178, 17.082], [2.617, 2.648, 22.552], [7.864, 2.608, 20.592], [4.935, 9.525, 16.505], [9.849, 10.294, 17.017], [6.121, 7.898, 22.545], [7.868, 1.356, 22.175], [4.37, 10.383, 20.788], [2.619, 4.016, 21.075], [9.737, 3.925, 18.875], [1.147, 1.018, 17.058], [6.39, 1.699, 17.639], [6.202, 3.831, 19.031], [6.118, 9.27, 21.073], [9.618, 9.272, 21.061], [6.203, 0.44, 16.046], [4.556, 2.966, 14.047], [9.349, 6.784, 18.116], [4.369, 6.602, 22.172], [2.612, 7.9, 22.542], [9.611, 2.652, 22.553], [7.864, 7.858, 20.582], [0.777, 7.816, 18.388], [1.29, 6.0, 17.546], [9.62, 5.463, 22.595], [4.368, 5.131, 20.782], [5.822, 4.463, 14.551], [9.619, 7.903, 22.532], [4.267, 9.613, 18.322], [4.365, 2.604, 20.592], [2.617, 9.269, 21.067], [3.45, 6.208, 15.604], [8.159, 4.098, 16.733], [2.575, 3.539, 18.664], [6.108, 9.185, 19.015], [7.721, 8.118, 18.309], [9.62, 0.208, 22.593], [6.119, 5.456, 22.596], [9.667, 9.166, 18.908], [0.698, 3.574, 16.648], [7.882, 2.876, 18.349], [2.614, 0.206, 22.596], [4.46, 4.254, 17.012], [7.868, 5.135, 20.78], [0.871, 7.857, 20.579], [6.116, 2.649, 22.546], [9.617, 4.02, 21.076], [5.271, 1.876, 12.5], [7.886, 9.65, 16.972], [9.693, 0.84, 15.184], [3.833, 7.459, 13.349], [8.044, 4.24, 14.294], [5.606, 7.346, 14.662], [2.716, 3.423, 14.892], [8.075, 6.26, 13.429], [9.904, 5.577, 15.066], [1.211, 1.82, 15.022], [6.59, 6.806, 17.341], [7.224, 8.244, 13.729]]}, "structure_after_r2SCAN": {"cell_angstrom": [10.5, 10.5, 28.0], "elements": "O Si O O O Si Si Si Si O O Si O O Si O O Si O O O Si O O O O O Si Si Si O O O O O Si O Si O Si O O O Si Si O O O Si Si O O Si O Si O O O O O O Si O O Si O O O O O O Si Hf O O Hf O Hf O Hf O O Hf O Hf O O O O O Hf Hf Hf O O Hf O O O Hf O Hf O Hf O O O O Hf Hf Hf Hf O Hf O O O Hf O O O O O Hf O Hf O O O O Hf O O O O Hf O O O O O Hf O O O Lu Lu O O O O Lu O Lu", "tags": "0001011010000111101011011110001101000101110000011001111010000110010101112222112111222211111122212211222211112211122221122121221111122111212222111111111111", "positions_angstrom": [[9.705, 2.914, 5.478], [5.353, 4.503, 6.889], [2.316, 9.972, 6.003], [6.21, 3.415, 10.689], [0.91, 6.389, 7.819], [10.344, 6.893, 11.031], [6.18, 9.209, 10.993], [0.956, 6.766, 6.22], [9.536, 7.093, 13.822], [6.154, 0.969, 8.085], [7.594, 1.298, 5.916], [10.492, 2.656, 8.629], [0.578, 3.699, 7.533], [7.07, 10.596, 13.999], [4.843, 2.59, 11.095], [1.193, 7.163, 10.164], [1.695, 10.171, 10.65], [9.18, 1.547, 6.255], [5.371, 10.443, 10.447], [6.654, 5.392, 6.51], [3.881, 3.782, 11.688], [1.39, 10.201, 12.284], [1.204, 1.643, 9.007], [8.514, 1.293, 12.092], [0.636, 9.081, 16.25], [1.521, 1.17, 12.912], [9.859, 5.367, 10.932], [7.882, 5.614, 7.515], [3.874, 9.891, 6.54], [2.011, 6.292, 9.005], [1.341, 3.941, 11.93], [6.664, 6.031, 10.373], [5.508, 2.968, 6.372], [2.307, 9.153, 13.026], [10.183, 0.298, 5.905], [0.75, 9.684, 6.468], [4.953, 0.424, 5.837], [7.598, 7.236, 9.732], [9.308, 1.839, 7.853], [2.635, 4.779, 11.4], [9.675, 0.108, 9.951], [2.997, 6.1, 12.168], [0.666, 5.363, 5.396], [6.073, 1.426, 6.519], [3.725, 6.947, 6.702], [9.153, 5.271, 6.671], [5.13, 4.514, 8.51], [2.383, 4.925, 9.779], [10.276, 3.915, 11.467], [10.303, 4.247, 6.212], [4.221, 5.457, 6.245], [9.969, 3.077, 10.11], [0.753, 0.125, 9.429], [7.687, 9.526, 11.617], [6.348, 4.61, 9.625], [3.804, 10.355, 8.104], [9.604, 3.557, 12.908], [2.442, 7.147, 5.766], [4.506, 8.368, 6.465], [0.769, 9.697, 8.102], [0.193, 8.203, 6.003], [8.089, 1.341, 13.652], [5.432, 8.425, 12.139], [7.91, 7.113, 8.166], [4.909, 0.551, 9.054], [0.112, 7.184, 12.604], [7.689, 4.542, 8.736], [4.259, 1.911, 9.747], [3.37, 6.848, 8.298], [10.259, 9.83, 12.327], [9.003, 7.625, 10.452], [9.073, 10.424, 11.43], [0.815, 6.805, 21.643], [0.806, 2.802, 20.075], [0.814, 5.328, 20.259], [4.313, 1.551, 21.655], [9.357, 1.616, 17.685], [2.445, 4.956, 16.206], [2.564, 5.654, 22.075], [0.734, 2.576, 17.825], [6.547, 8.442, 9.652], [7.161, 2.548, 14.181], [6.062, 4.214, 20.549], [6.065, 0.402, 22.081], [0.811, 1.548, 21.654], [7.811, 10.581, 20.26], [3.511, 1.191, 17.943], [4.817, 2.204, 15.611], [2.455, 9.048, 18.411], [9.11, 8.448, 14.547], [5.342, 6.187, 15.772], [4.536, 2.893, 17.786], [7.813, 6.804, 21.645], [4.309, 8.051, 20.067], [0.813, 10.583, 20.253], [9.763, 5.397, 16.825], [2.561, 2.844, 22.029], [7.808, 2.804, 20.069], [4.743, 9.871, 16.046], [9.82, 10.52, 16.339], [6.065, 8.094, 22.023], [7.812, 1.552, 21.653], [4.314, 10.579, 20.266], [2.563, 4.212, 20.553], [9.679, 4.064, 18.429], [0.986, 1.305, 16.334], [6.404, 1.66, 17.487], [6.132, 3.988, 18.49], [6.062, 9.466, 20.551], [9.562, 9.468, 20.539], [6.164, 0.625, 15.759], [4.588, 3.244, 13.974], [9.299, 7.036, 17.774], [4.313, 6.798, 21.65], [2.556, 8.097, 22.02], [9.555, 2.848, 22.031], [7.808, 8.054, 20.06], [0.703, 8.089, 17.889], [1.185, 6.237, 17.188], [9.564, 5.659, 22.073], [4.312, 5.328, 20.26], [5.79, 4.849, 14.276], [9.563, 8.099, 22.01], [4.147, 9.894, 17.906], [4.309, 2.8, 20.07], [2.561, 9.465, 20.545], [3.33, 6.534, 15.325], [8.116, 4.248, 16.305], [2.501, 3.74, 18.125], [6.03, 9.405, 18.498], [7.706, 8.412, 17.875], [9.564, 0.404, 22.071], [6.063, 5.652, 22.073], [9.615, 9.442, 18.359], [0.603, 3.854, 16.212], [7.842, 2.986, 17.942], [2.558, 0.402, 22.074], [4.361, 4.609, 16.669], [7.812, 5.331, 20.258], [0.815, 8.053, 20.056], [6.06, 2.845, 22.024], [9.561, 4.216, 20.554], [5.041, 1.871, 12.524], [7.774, 9.92, 16.471], [9.401, 1.224, 14.631], [3.648, 7.673, 13.351], [7.996, 4.542, 14.114], [5.481, 7.696, 14.571], [2.71, 3.702, 14.542], [8.096, 6.538, 13.193], [9.869, 5.849, 14.837], [0.834, 2.484, 14.278], [6.649, 6.999, 17.006], [7.122, 8.459, 13.647]]}, "run_times": ["melt and quench of 2 cells with the learned potential PET-MAD, 64 runs (154 atoms): 1,735 to 4,875 s each on 4 vCPUs (AMD EPYC, Intel Xeon).", "r²SCAN relaxation, 128 runs (154 atoms): 93 to 988 s each on 16 vCPUs (AMD EPYC, Intel Xeon).", "HSE06 single point, 4 runs (154 atoms): 385 to 633 s each on 16 vCPUs (AMD EPYC, Intel Xeon)."]}